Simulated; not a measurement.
{"formula": "La2Ir5P3", "space_group": "Ibam", "property": "relaxed structure and formation energy", "method": {"name": "r²SCAN", "program": "our DFT code", "known_error": "On compounds other than oxides and halides in our tests, it missed measured formation enthalpies by 0.06 eV per atom and volumes by 1.6% on average. Its competing phases and elements may have used any of our builds. Put on one zero, their energies agreed within 0.13 meV per atom in nine of ten, but about one magnetic run in fifty ended in another state."}, "notes": ["A learned potential took the relaxation's first steps, and DFT finished it. No distortion of lower symmetry was looked for, except any that an order of spins or orbitals brings, so the crystal may be unstable against one.", "The values with spin–orbit coupling rest on a further run, with no atom moved. All the others leave it out. In our tests on six compounds, our DFT code and VASP differed by 0.01 eV per atom on average in the coupling's effect on the formation energy.", "The hull is built from a list of measured and predicted phases of these elements, in the same method. Most of those were relaxed by a learned potential and then loosely by DFT, which in a few left the potential's cell as it was.", "In our tests the cohesive energies of 22 transition metals missed by 0.4 eV per atom on average, and a compound carries its elements' errors in proportion.", "The states at the Fermi level are averaged over about 0.1 eV.", "A label such as Ir1 counts that element's sites, in the structure's order.", "The formation energy is relative to double hcp La, fcc Ir and black P (measured enthalpies usually start from red P or else from white P, which lies higher).", "Our list of phases has no other structure of this formula, so none was compared."], "values": {"formation_energy_eV_per_atom": -1.003, "energy_above_hull_meV_per_atom": 20, "cohesive_energy_eV_per_atom": 6.37, "band_gap_eV": 0.0, "states_at_fermi_level_per_eV_per_atom": 0.58, "unenhanced_sommerfeld_coefficient_mJ_per_K2_per_mol_of_atoms": 1.36, "density_g_per_cm3": 12.69, "volume_Å3_per_atom": 17.43, "magnetic_order": "none", "formation_energy_with_spin_orbit_eV_per_atom": -0.992, "band_gap_with_spin_orbit_eV": 0.0, "states_at_fermi_level_with_spin_orbit_per_eV_per_atom": 0.58, "dimensions_of_bonding": 3, "is_polar": false, "nearest_neighbours_Å": {"Ir–P": 2.34, "La–Ir": 3.11}, "neighbours": {"La": "11 Ir at 3.11 to 3.49 Å and 6 P at 3.12 to 3.39 Å [1 more P at 3.86 Å]", "Ir1": "4 P at 2.43 Å, 4 Ir (2 at 2.75 and 2 at 2.89 Å) and 4 La at 3.35 Å [IrP₄ tetrahedron, angles 107 to 114°]", "Ir2": "2 P at 2.37 Å (112° apart), 5 Ir (3 at 2.75 and 2 at 2.89 Å) and 4 La (2 at 3.12 and 2 at 3.29 Å)", "Ir3": "3 P (1 at 2.34 and 2 at 2.37 Å), 2 Ir at 2.75 Å and 5 La at 3.11 to 3.49 Å", "P1": "4 Ir at 2.37 Å and 4 La at 3.12 Å", "P2": "5 Ir (1 at 2.34, 2 at 2.37 and 2 at 2.43 Å) and 4 La (2 at 3.14, 1 at 3.30 and 1 at 3.39 Å)"}, "lowest_mixture_of_other_formulas": [{"formula": "La4Ir8P7", "space_group": "P2_1/m", "share_of_atoms": 0.422, "formation_energy_eV_per_atom": -1.154, "structure_is_by_analogy": true}, {"formula": "LaIr2P", "space_group": "P6_222", "share_of_atoms": 0.311, "formation_energy_eV_per_atom": -1.095, "structure_is_from": "our own calculations"}, {"formula": "LaIr5P2", "space_group": "Immm", "share_of_atoms": 0.267, "formation_energy_eV_per_atom": -0.735, "structure_is_from": "Alexandria"}], "energy_above_that_mixture_meV_per_atom": 20}, "structure": {"cell": {"a": 9.498, "b": 12.696, "c": 5.783}, "sites": [["La", "8j", 0.2337, 0.3705, 0], ["Ir", "4a", 0, 0, 0.25], ["Ir", "8g", 0, 0.2165, 0.25], ["Ir", "8j", 0.114, 0.6204, 0], ["P", "4b", 0.5, 0, 0.25], ["P", "8j", 0.1398, 0.1127, 0]], "relaxed_in": "r²SCAN", "before_relaxation": {"source": "a guess, made by putting other elements into another crystal's structure, and relaxing or resizing it with learned potentials", "space_group": "Ibam", "cell": {"a": 9.618, "b": 12.522, "c": 5.767}, "sites": [["La", "8j", 0.2344, 0.3735, 0], ["Ir", "4a", 0, 0, 0.25], ["Ir", "8g", 0, 0.2188, 0.25], ["Ir", "8j", 0.1152, 0.6201, 0], ["P", "4b", 0.5, 0, 0.25], ["P", "8j", 0.1397, 0.1151, 0]]}}, "notes_on_the_results": {"notes": ["Through its 6 P, La shares faces with 2 La and 1 Ir, edges with 3 La and 5 Ir, and corners with 6 La (La–P–La 116 to 143°) and 15 Ir. Through its 4 P, Ir1 shares edges with 4 La and 4 Ir, and corners with 8 La and 8 Ir (Ir–P–Ir 113 to 125°). Through its 2 P, Ir2 shares an edge with 1 Ir, and corners with 8 La and 6 Ir (Ir–P–Ir 75 to 123°). Through its 3 P, Ir3 shares a face with 1 La, edges with 3 La and 1 Ir, and corners with 3 La and 8 Ir (Ir–P–Ir 100 to 126°).", "The relaxed crystal is itself among the listed phases, one built by analogy with a form of La₂Ir₅Ge₃.", "No lower state came from starting with parallel or opposed spins."]}, "run_times": {"relaxation_and_ground_state": ["The learned potential PET-MAD, first guess at the structure, which DFT may not use (20 atoms): 14 s on 4 vCPUs (Intel Xeon).", "Our DFT code, r²SCAN single point, 2 runs (20 atoms): 22 s (96 k-points, light settings) and 26 s (32 k-points, spin-polarised) on 4 vCPUs (Intel Xeon).", "Our DFT code, r²SCAN single point, 11 runs (20 atoms): from 10 s to 52 s (both of those: 96 k-points, spin-polarised, light settings) on 16 vCPUs, summing to 3.7 min.", "Our DFT code, r²SCAN relaxation (20 atoms, 135 k-points, 7 steps): 26 s on 16 vCPUs (AMD EPYC).", "Our DFT code, r²SCAN single point with band energies (20 atoms, 135 k-points, bands at 123 k-points): 17 s on 16 vCPUs (AMD EPYC).", "Our DFT code, r²SCAN single point with density of states (20 atoms, 75 k-points, 600-point k-mesh for the density of states): 19 s on 16 vCPUs (AMD EPYC).", "Our DFT code, r²SCAN+SOC single point with density of states (20 atoms, 75 k-points, 600-point k-mesh for the density of states): 1.9 min on 16 vCPUs (Intel Xeon).", "Together these used 1.8 vCPU-hours."]}}